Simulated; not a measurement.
{"formula": "BaSrAuAl", "space_group": "R3m", "property": "Mössbauer parameters", "of": {"nucleus": "197Au"}, "method": {"name": "r²SCAN+rVV10", "program": "dft", "known_error": "Those of linear gold(I) were 11 to 38% too small, and those of square-planar gold(III) up to 1.9 mm/s off, most of all where the measured one is near zero. These runs use the DFT code's usual PAW data, as the ground state did."}, "notes": ["The hyperfine field rests on the calculated magnetic order, leaves out its orbital and dipolar parts, which can be as large, and isn't given as a value. It has hardly been tested at this nucleus, and may be several times off.", "Spin–orbit coupling is left out, which can move the gradients at and beside Au. In our tests it moved some heavy elements' by next to nothing, and Bi's in Bi₂Se₃ by over half.", "The gradients are those of the magnetic state, whose order, uneven filling of the orbitals or slight distortion can give a site a gradient or an asymmetry that the structure's symmetry forbids.", "The line was fitted to shifts from −1.47 to +2.45 mm/s, so one outside that range may be further off.", "The remaining notes are on the crystal's structure and ground state.", "r²SCAN+rVV10 can give a metal moments that are too large, or that the real one lacks, and can choose the wrong order."], "caution": "The crystal's structure or ground state is in some doubt; see the notes after the results.", "structure": {"cell": {"a": 4.526, "c": 25.309}, "sites": [["Ba", "3a", 0, 0, 0], ["Sr", "3a", 0, 0, 0.1723], ["Au", "3a", 0, 0, 0.4249], ["Al", "3a", 0, 0, 0.7567]], "relaxed_in": "r²SCAN+rVV10", "starting_structure": "a calculated one from the Alexandria database"}, "values": {"sites": {"Au": {"isomer_shift_mm_per_s": null, "quadrupole_splitting_mm_per_s": 2.94, "Vzz_1e21_V_per_m2": 27.7, "asymmetry": 0, "Vzz_axis": "along c", "contact_hyperfine_field_T": null}}}, "ground_state": {"method": "r²SCAN+rVV10", "program": "dft", "energy_above_hull_meV_per_atom": 64, "magnetic_order": "ferromagnetic", "kind_of_order_is_decided_in_this_method": false}, "notes_on_the_results": {"notes": ["The parameters are for atoms at rest. Velocities are for the γ ray of 77.3 keV. The splitting has the sign of eQVzz, for the ground level's tabulated quadrupole moment Q of +547 mb (Stone, IAEA, INDC(NDS)-0833, 2021).", "At Au the isomer shift comes out as +5.64 mm/s.", "At Au the calculation gives a contact hyperfine field of +21.3 T, counted as positive along the crystal's net spin moment.", "By Löwdin's projections in the DFT code, Au's d orbitals hold 9.60 electrons, and dxy + dx²−y² − (dxz + dyz)/2 − dz² is −0.05, with z along the axis of Vzz. These counts move charge from anions to cations, so they compare only between sites with like neighbours, and to about 0.03 electron. A positive imbalance makes Vzz more positive, but uneven p orbitals, which aren't counted, often outweigh it.", "The isomer shift is against a source in Pt, from the density at the nucleus by a straight line that is fitted to the measured shifts of 12 sites. It misses those by nearly a fifth of their range, so the shift isn't given as a value.", "The remaining notes are on the crystal's structure and ground state.", "The magnetic order is undecided, since no order with opposed spins was tried."]}, "run_times": {"this_property": ["r²SCAN+rVV10 single point with electric field gradients (4 atoms, 8,000 k-points, spin-polarised): 1.8 min on 16 vCPUs (AMD EPYC).", "r²SCAN+rVV10 single point with electric field gradients on a coarser k-mesh as a check (4 atoms, 2,916 k-points, spin-polarised): 5.8 min on 4 vCPUs (Intel Xeon).", "r²SCAN+rVV10 single point (4 atoms, 1,728 k-points, spin-polarised): 36 s on 16 vCPUs (AMD EPYC).", "Together these used 62 vCPU-minutes."]}}